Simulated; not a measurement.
{"formula": "Ni2IrCu", "space_group": "Cmmm", "property": "magnetocrystalline anisotropy and orbital moments", "method": {"name": "r²SCAN with spin–orbit coupling, in the projected form, by second variation, summed by tetrahedra, without the spins' canting", "program": "dft", "known_error": "On 20 ferromagnetic metals in our tests, given their measured structures and orders, it had the measured easy direction for 16 and the anisotropy constant within a factor of two for 10, but another order can reverse its sign. r²SCAN has no unique form for spins that can tilt. On 60 random magnets with small cells, in the DFT code but with smearing, older PAW data and coarser k-meshes, the spin–orbit part in its multicollinear form, which we trust less, differed from the projected form's by a median of 21%, and had the other sign for 6."}, "notes": ["The anisotropy field is 2K/M, the magnetic hardness is √(K/μ₀M²), and the bound on the energy product is for a coercivity as large as that field.", "With so heavy an element, second variation can be a third off a self-consistent result.", "The anisotropy is for 0 K, and includes the dipolar energy. We haven't tested the orbital moments against measurements.", "The remaining notes are on the crystal's structure and ground state.", "r²SCAN can give a metal moments that are too large, or that the real one lacks, and can choose the wrong order."], "structure": {"cell": {"a": 5.128, "b": 7.179, "c": 2.568}, "sites": [["Ni", "4e", 0.25, 0.25, 0], ["Ir", "2c", 0.5, 0, 0.5], ["Cu", "2d", 0, 0, 0.5]], "relaxed_in": "r²SCAN", "starting_structure": "a calculated one from the Alexandria database"}, "values": {"anisotropy_constant_MJ_per_m3": 1.62, "anisotropy_energy_meV_per_magnetic_atom": 0.16, "easy_axis": "b", "hard_axis": "c", "direction_is_clear_of_the_k_point_error": true, "anisotropy_field_T": 13, "magnetic_hardness_parameter": 4.45, "bound_on_the_energy_product_kJ_per_m3": 20, "spin_magnetisation_T": 0.32, "orbital_moments_μB": {"spins along b": {"Ni": 0.047, "Ir": 0.058, "Cu": 0.001}, "spins along a": {"Ni": 0.035, "Ir": 0.041, "Cu": 0.003}}}, "ground_state": {"method": "r²SCAN", "program": "dft", "energy_above_hull_meV_per_atom": 43, "magnetic_order": "ferromagnetic"}, "notes_on_the_results": {"notes": ["Spin–orbit coupling is added to the collinear state by second variation. In r²SCAN the spin moments within atomic spheres are Ni 0.51, Ir 0.32, Cu 0.04 μB. The magnetic atoms are taken to be those of Ni and Ir.", "The easiest direction is b. Spins along a cost 0.159 meV per magnetic atom more, and along c, the hardest, 0.386. The barrier between the first two is K = 1.62 MJ/m³, to within about 0.23 from the k-points and how they are summed.", "In meV per magnetic atom, the energy along a less that along b is made of +0.151 from spin–orbit coupling in second variation with smearing, +0.008 from removing the smearing and +0.000 from the dipolar fields between the atoms (without a sample's shape). Half the change in each element's spin–orbit energy is Ni +0.038, Ir +0.168, Cu +0.022. That splits what two elements cause together equally between them, and would add up to the first part if second order were exact. Here the shares add up to +0.228, which is far from it, so they are at best a rough guide to which element causes the anisotropy.", "Orbital moments are means over a site's atoms, projected on orthogonalised (Löwdin) atomic orbitals, in second variation, and positive where parallel to the atom's spin.", "The dipolar part is summed over the spin density of the run without spin–orbit coupling. It leaves out each atom's field on itself, taking an atom to be all the points that lie nearest to it.", "In its projected form, r²SCAN sees the spin density only along the direction that is being tested, so a tilt of the spins away from that direction has no exchange field. Symmetry lets the spins cant when they lie along some of these directions. The projected form leaves out the energy of that canting, which can exceed the whole anisotropy, and reverse its sign.", "By the DFT code's own check, second variation's spin–orbit part may be off even in sign, through terms of higher order in the coupling or too coarse a k-mesh.", "The finest k-mesh has 27,000 points. The directions' energies are summed on it by tetrahedra, which have no smearing but converge more slowly with the k-mesh. The density, the spin and orbital moments and the elements' shares have a Gaussian smearing of 0.1 eV. The PAW data and the cutoff, of 627 eV, are the defaults of the DFT code."]}, "run_times": {"this_property": ["r²SCAN single point (4 atoms, 1,000 k-points, spin-polarised): 41 s on 4 vCPUs (Intel Xeon).", "NumPy and SciPy, dipolar sum over the spin density: 2 s on 4 vCPUs (Intel Xeon).", "r²SCAN single point with force-theorem magnetic anisotropy, continued from the converged state, 2 runs (4 atoms, 1,000 k-points, spin-polarised): 6.4 min (8,000-point k-mesh for the non-self-consistent bands) and 13 min (27,000-point k-mesh for the non-self-consistent bands) on 4 vCPUs (Intel Xeon).", "Together these used 82 vCPU-minutes."]}}